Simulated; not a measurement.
{"formula": "Ge2V2O7", "space_group": "C2/c", "property": "electric field gradients and quadrupole couplings", "method": {"name": "r²SCAN+U (U = 1 eV on V)", "program": "dft", "known_error": "In our tests on 74 crystals, none a known magnet or with a U, 83 quadrupole couplings lay typically 10% from the measured ones, but small ones can be far off, and in four salts with nearly degenerate d orbitals Fe's Mössbauer splittings were mostly 1.6 to 3 times too large."}, "notes": ["The gradients are for atoms at rest. Vzz is the tensor's principal value of largest size. A coupling is the size of eQVzz/h, for the isotope's tabulated quadrupole moment Q (Stone, IAEA, INDC(NDS)-0833, 2021). A site's number counts its element's sites in the structure's order.", "The gradients are those of the magnetic state, whose order, uneven filling of the orbitals or slight distortion can give a site a gradient or an asymmetry that the structure's symmetry forbids. Where it makes a site's atoms differ, the largest is given. An NQR line leaves out the hyperfine field of that order, which would split it.", "The remaining notes are on the crystal's structure and ground state.", "In our tests on oxides, the gap in r²SCAN with a U missed measured ones by 0.5 eV on average, and was about as often too wide as too narrow.", "r²SCAN+U can choose the wrong magnetic order, or give one to a crystal that really has none."], "caution": "Some of these results are doubtful; see the notes after them.", "values": {"sites": {"Ge": {"Vzz_1e21_V_per_m2": -3.93, "asymmetry": 0.21, "isotope": "73Ge", "quadrupole_coupling_size_MHz": 18.6, "highest_NQR_line_MHz": 3.09}, "V": {"Vzz_1e21_V_per_m2": 9.33, "asymmetry": 0.84, "Vzz_axis": "at 77° to its shortest bond (to O)", "isotope": "51V", "quadrupole_coupling_size_MHz": 11.7, "highest_NQR_line_MHz": 2.32}, "O1": {"Vzz_1e21_V_per_m2": 12.7, "asymmetry": 0.44, "isotope": "17O", "quadrupole_coupling_size_MHz": 7.86, "highest_NQR_line_MHz": 2.28}, "O2": {"Vzz_1e21_V_per_m2": 8.41, "asymmetry": 0.4, "isotope": "17O", "quadrupole_coupling_size_MHz": 5.21, "highest_NQR_line_MHz": 1.52}, "O3": {"Vzz_1e21_V_per_m2": 10.2, "asymmetry": 0.43, "isotope": "17O", "quadrupole_coupling_size_MHz": 6.34, "highest_NQR_line_MHz": 1.84}, "O4": {"Vzz_1e21_V_per_m2": 8.11, "asymmetry": 0.44, "isotope": "17O", "quadrupole_coupling_size_MHz": 5.02, "highest_NQR_line_MHz": 1.45}}}, "structure": {"cell": {"a": 7.238, "b": 8.256, "c": 9.985, "beta": 110.05}, "sites": [["Ge", "8f", 0.1966, -0.0024, 0.2058], ["V", "8f", 0.0529, 0.3268, 0.9795], ["O", "4e", 0, 0.0752, 0.25], ["O", "8f", 0.099, 0.4776, 0.1354], ["O", "8f", 0.1482, 0.1833, 0.6152], ["O", "8f", 0.245, 0.1518, 0.099]], "relaxed_in": "r²SCAN+U (U = 1 eV on V)", "starting_structure": "a calculated one from the Materials Project"}, "ground_state": {"method": "r²SCAN+U", "program": "dft", "energy_above_hull_meV_per_atom": 58, "magnetic_order": "antiferromagnetic"}, "notes_on_the_results": {"notes": ["By Löwdin's projections, V's d orbitals hold 3.26 electrons, and dxy + dx²−y² − (dxz + dyz)/2 − dz² is +0.40, with z along the axis of Vzz. These counts move charge from anions to cations, so they compare only between sites with like neighbours, and to about 0.03 electron. A positive imbalance makes Vzz more positive, but uneven p orbitals, which aren't counted, often outweigh it.", "Where the asymmetry is near 1, Vzz's sign and axis say little.", "The remaining notes are on the crystal's structure and ground state.", "The electrons with a U may settle in several states, and this is the lowest that a search found in this cell."]}, "run_times": {"this_property": ["r²SCAN+U single point with electric field gradients (22 atoms, 144 k-points, spin-polarised): 38 s on 16 vCPUs (AMD EPYC).", "r²SCAN+U single point (22 atoms, 144 k-points, spin-polarised): 54 s on 16 vCPUs (AMD EPYC).", "Together these used 25 vCPU-minutes."]}}